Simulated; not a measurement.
{"formula": "LaAc2NpO8", "space_group": "P2/m", "property": "relaxed structure and formation energy", "method": {"name": "r²SCAN", "program": "dft", "known_error": "On compounds of Pa to Cm in our tests, with or without rVV10, it missed over 50 measured formation enthalpies by 0.07 to 0.08 eV per atom and 147 volumes by 2.2% on average."}, "notes": ["A learned potential took the relaxation's first steps, and DFT finished it. No distortion of lower symmetry was looked for, except any that an order of spins or orbitals brings, so the crystal may be unstable against one.", "The values with spin–orbit coupling rest on a further run, with no atom moved. All the others leave it out. With Pa to Cm we haven't tested the coupling's effect on the formation energy against measurement, and it can differ much between functionals and between programs.", "The hull is built from a list of measured and predicted phases of these elements, in the same method. Most of those were relaxed by a learned potential and then loosely by DFT, which in a few left the potential's cell as it was.", "In our tests the cohesive energies of Th to Cm missed by up to 1 eV per atom.", "A label such as O1 counts that element's sites, in the structure's order.", "The formation energy is relative to double hcp La, fcc Ac, α-Np and O₂ molecules.", "Our list of phases has no other structure of this formula, so none was compared.", "Actinium and neptunium have no stable isotopes, so this crystal is radioactive.", "Where empty 5f levels set the gap, that in r²SCAN can be far narrower than a hybrid functional's, and we haven't tested it against measurement.", "With spin–orbit coupling a gap in r²SCAN is usually too narrow, so it needn't be nearer the real one than the gap without."], "values": {"formation_energy_eV_per_atom": -3.379, "energy_above_hull_meV_per_atom": 27, "cohesive_energy_eV_per_atom": 6.55, "band_gap_eV": 0.89, "gap_is_direct": false, "least_direct_gap_eV": 1.06, "density_g_per_cm3": 8.54, "volume_Å3_per_atom": 15.53, "magnetic_order": "none", "formation_energy_with_spin_orbit_eV_per_atom": -3.404, "band_gap_with_spin_orbit_eV": 0.78, "least_direct_gap_with_spin_orbit_eV": 0.95, "dimensions_of_bonding": 3, "is_polar": false, "nearest_neighbours_Å": {"Np–O": 1.99, "La–O": 2.39, "Ac–O": 2.44}, "neighbours": {"La": "8 O (2 at 2.39 and 6 at 2.64 Å) [distorted LaO₈ cube]", "Ac": "8 O at 2.44 to 2.66 Å [distorted AcO₈ cube]", "Np": "8 O (2 at 1.99, 4 at 2.09 and 2 at 2.77 Å)", "O1": "2 La at 2.39 and 2.64 Å and 2 Ac at 2.44 Å", "O2": "2 Np at 1.99 and 2.77 Å and 2 Ac at 2.62 Å", "O3": "1 Np at 2.09 Å, 2 Ac at 2.61 and 2.66 Å and 1 La at 2.64 Å"}, "shortest_distances_of_other_pairs_Å": {"La–Ac": 3.91, "Ac–Np": 3.92, "Ac–Ac": 3.92, "La–Np": 3.93}, "lowest_mixture_of_other_formulas": [{"formula": "Ac6NpO12", "space_group": "R-3", "share_of_atoms": 0.396, "formation_energy_eV_per_atom": -3.617, "structure_is_from": "Alexandria"}, {"formula": "La2NpO6", "space_group": "Cc", "share_of_atoms": 0.375, "formation_energy_eV_per_atom": -3.532, "structure_is_by_analogy": true}, {"formula": "Ac2NpO6", "space_group": "Pnnm", "share_of_atoms": 0.188, "formation_energy_eV_per_atom": -3.458, "structure_is_from": "Alexandria"}, {"formula": "O2", "space_group": "C2/m", "share_of_atoms": 0.042, "formation_energy_eV_per_atom": -0.028, "structure_is_from": "the Materials Project"}], "energy_above_that_mixture_meV_per_atom": 27}, "structure": {"cell": {"a": 4.125, "b": 7.855, "c": 5.775, "beta": 95.41}, "sites": [["La", "1a", 0, 0, 0], ["Ac", "2l", 0.5, 0.2498, 0.5], ["Np", "1b", 0, 0.5, 0], ["O", "2m", 0.4948, 0, 0.2499], ["O", "2n", 0.4179, 0.5, 0.2013], ["O", "4o", 0.0451, 0.2919, 0.7785]], "relaxed_in": "r²SCAN", "before_relaxation": {"source": "a calculated one from the Alexandria database", "space_group": "P2/m", "cell": {"a": 4.167, "b": 7.871, "c": 5.788, "beta": 95.5}, "sites": [["La", "1a", 0, 0, 0], ["Ac", "2l", 0.5, 0.2498, 0.5], ["Np", "1b", 0, 0.5, 0], ["O", "2m", 0.488, 0, 0.2495], ["O", "2n", 0.4194, 0.5, 0.2031], ["O", "4o", 0.0456, 0.2911, 0.7772]]}}, "notes_on_the_results": {"notes": ["Through its 8 O, La shares edges with 2 La, 8 Ac and 2 Np. Through its 8 O, Ac shares edges with 4 La, 4 Ac and 4 Np. Through its 8 O, Np shares edges with 2 La, 8 Ac and 2 Np.", "No moments survive from a start with parallel spins.", "The band gap is indirect, from the zone-boundary point k = (0, 0.5, 0) to the zone-boundary point k = (0.5, 0.5, 0). The least direct gap lies at a point near k = (0.44, 0.03, −0.06). Here k is in the reciprocal axes of the conventional cell."]}, "run_times": {"relaxation_and_ground_state": ["The learned potential PET-OMat, first guess at the structure, which DFT may not use (12 atoms): 7 s on 4 vCPUs (AMD EPYC).", "r²SCAN single point, 4 runs (12 atoms): from 11 s (72 k-points) to 24 s (256 k-points) on 4 vCPUs (AMD EPYC), summing to 75 s.", "r²SCAN single point (12 atoms, 48 k-points, spin-polarised): 25 s on 16 vCPUs (AMD EPYC).", "r²SCAN relaxation (12 atoms, 108 k-points, 8 steps): 47 s on 16 vCPUs (Intel Xeon).", "r²SCAN single point with band energies (12 atoms, 120 k-points, bands at 211 k-points): 16 s on 16 vCPUs (Intel Xeon).", "r²SCAN single point with band energies, 2 runs (12 atoms, 120 k-points): 16 s (bands at 27 k-points) and 17 s (bands at 54 k-points) on 4 vCPUs (AMD EPYC).", "r²SCAN+SOC single point with band energies, 2 runs (12 atoms, 72 k-points): 24 s (bands at 15 k-points) and 1.7 min (with a search for the band edges over many further k-points) on 16 vCPUs (AMD EPYC).", "Together these used 65 vCPU-minutes."]}}